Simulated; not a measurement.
{"formula": "Mn3Fe2", "space_group": "P4_132", "property": "electric field gradients and quadrupole couplings", "method": {"name": "r²SCAN", "program": "dft", "known_error": "In our tests on 74 crystals, none a known magnet or with a U, 83 quadrupole couplings lay typically 10% from the measured ones, but small ones can be far off, and in four salts with nearly degenerate d orbitals Fe's Mössbauer splittings were mostly 1.6 to 3 times too large."}, "notes": ["The gradients are for atoms at rest. Vzz is the tensor's principal value of largest size. A coupling is the size of eQVzz/h, for the isotope's tabulated quadrupole moment Q (Stone, IAEA, INDC(NDS)-0833, 2021).", "The remaining notes are on the crystal's structure and ground state.", "r²SCAN puts the magnetic metals Cr, Fe and Co too low in energy beside many of their compounds, so one that has been made can seem unstable, most of all where that element is among its competing phases.", "A non-collinear magnetic order, of which none was calculated, may be lower.", "r²SCAN can give a metal moments that are too large, or that the real one lacks, and can choose the wrong order.", "r²SCAN's large moments on Mn made several metals' volumes over 5% too large in our tests."], "caution": "Some of these results are doubtful; see the notes after them.", "structure": {"cell": {"a": 6.403}, "sites": [["Mn", "12d", 0.125, 0.2012, 0.4512], ["Fe", "8c", 0.0636, 0.0636, 0.0636]], "relaxed_in": "r²SCAN", "starting_structure": "a guess, made by putting other elements into another crystal's structure, and relaxing or resizing it with learned potentials"}, "values": {"sites": {"Mn": {"Vzz_1e21_V_per_m2": 5.62, "asymmetry": 0.26, "isotope": "55Mn", "quadrupole_coupling_size_MHz": 44.8, "highest_NQR_line_MHz": 13.3}, "Fe": {"Vzz_1e21_V_per_m2": 3.13, "asymmetry": 0.64}}}, "ground_state": {"method": "r²SCAN", "program": "dft", "energy_above_hull_meV_per_atom": 106, "magnetic_order": "ferrimagnetic", "kind_of_order_is_decided_in_this_method": false}, "notes_on_the_results": {"notes": ["By Löwdin's projections, Mn's d orbitals hold 5.72 electrons, and dxy + dx²−y² − (dxz + dyz)/2 − dz² is +0.10, with z along the axis of Vzz. These counts move charge from anions to cations, so they compare only between sites with like neighbours, and to about 0.03 electron. A positive imbalance makes Vzz more positive, but uneven p orbitals, which aren't counted, often outweigh it.", "At Fe, a coarser mesh of k-points may change the gradient by up to a quarter, or by 0.04 × 10²¹ V/m² where it is small.", "The gradients are those of the magnetic state, whose order, uneven filling of the orbitals or slight distortion can give a site a gradient or an asymmetry that the structure's symmetry forbids. Where it makes a site's atoms differ, the largest is given. Vzz runs from +4.55 to +5.62 at Mn. An NQR line leaves out the hyperfine field of that order, which would split it.", "The remaining notes are on the crystal's structure and ground state.", "The magnetic order is undecided, since the runs disagree on how the lowest states rank.", "In its magnetic order, a distortion strains the crystal by up to 1.6% and shifts atoms by up to 0.09 Å, which is averaged out in the structure that is given."]}, "run_times": {"this_property": ["r²SCAN single point with electric field gradients, 2 runs (20 atoms, spin-polarised): 83 s (320 k-points) and 2.6 min (686 k-points) on 16 vCPUs (AMD EPYC).", "r²SCAN single point (20 atoms, 432 k-points, spin-polarised): 2.1 min on 16 vCPUs (AMD EPYC).", "Together these used 98 vCPU-minutes."]}}